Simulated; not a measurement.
{"formula": "Hg4TeSe3", "space_group": "Pmn2_1", "property": "surface energy and work function", "of": {"face": "(0 1 0)", "termination": "Hg2Se2, with Hg2TeSe at 1.27 Å beneath it as cut"}, "method": {"name": "r²SCAN+rVV10 on a slab", "program": "dft"}, "notes": ["The cut breaks 6.3 Hg–Se (2.67 Å) bonds per nm², for the two new faces together.", "The slab is bare and stoichiometric. A learned potential (PET-OMat) chose its cut and starting positions, from which r²SCAN+rVV10 relaxed it.", "The values leave out spin–orbit coupling.", "The remaining notes are on the crystal's structure and ground state.", "The ground state's band edges weren't searched for again with spin–orbit coupling, so its gap with that may be too wide. The ground state's two gaps alone don't show whether spin–orbit coupling has inverted the bands."], "caution": "Some of these results are doubtful; see the notes after them.", "values": {"surface_energy_J_per_m2": null, "work_function_eV": null}, "structure": {"cell": {"a": 8.812, "b": 7.63, "c": 7.231}, "sites": [["Hg", "2a", 0, 0.1567, 0], ["Hg", "2a", 0, 0.8169, 0.4821], ["Hg", "4b", 0.2425, 0.661, 0.9761], ["Te", "2a", 0, 0.1645, 0.6102], ["Se", "2a", 0, 0.825, 0.1116], ["Se", "4b", 0.2473, 0.3343, 0.1078]], "relaxed_in": "r²SCAN+rVV10", "starting_structure": "a calculated one from the Alexandria database", "slab": {"atoms": 32, "thickness_A": 15.3, "surface_cell": {"a": 7.23, "b": 8.81, "gamma": 90.0}}}, "ground_state": {"method": "r²SCAN+rVV10", "program": "dft", "energy_above_hull_meV_per_atom": 27, "magnetic_order": "none"}, "notes_on_the_results": {"notes": ["More than 3.5 Å below the face, neighbouring atoms move 0.7 Å against each other as the slab relaxes, so it may no longer be a piece of this crystal. So its figures are unreliable, and none is given as a value.", "The remaining notes are on the crystal's structure and ground state.", "The ground state's bands, in r²SCAN+rVV10, touch or overlap only slightly, and that functional can close a real gap."], "on_the_method": {"known_error": "None applies, since it gives no value."}}, "run_times": {"this_property": ["The learned potential PET-OMat, first guess at the structure, which DFT may not use (16 atoms): 13 s on 4 vCPUs (AMD EPYC).", "The learned potential PET-OMat, screening and relaxations of candidate slabs, 4 runs (at most 112 atoms): from 57 s (1 face) to 6.2 min (13 faces) on 16 vCPUs (AMD EPYC), summing to 9.6 min.", "r²SCAN+rVV10 relaxation in a fixed cell, 4 runs (32 atoms, cell with vacuum): from 73 s (25 k-points, 6 steps) to 3.5 min (25 k-points, 11 steps) on 16 vCPUs, summing to 8.7 min.", "r²SCAN+rVV10 relaxation in a fixed cell (32 atoms, 25 k-points, cell with vacuum, 12 steps): 12 s on one H100 GPU.", "r²SCAN+rVV10 single point, 5 runs: from 36 s (16 atoms, 504 k-points) to 1.9 min (32 atoms, 56 k-points, cell with vacuum) on 16 vCPUs (AMD EPYC), summing to 6.3 min.", "r²SCAN+rVV10 single point (32 atoms, 40 k-points, cell with vacuum): 6.0 min on 4 vCPUs (Intel Xeon 6975P-C).", "r²SCAN+rVV10 single point, 2 runs (32 atoms, cell with vacuum): 5 s (56 k-points) and 6 s (64 k-points) on one H100 GPU.", "r²SCAN+rVV10 single point with band energies, 3 runs (32 atoms, cell with vacuum): from 56 s (56 k-points, bands at 16 k-points) to 4.1 min (40 k-points, bands at 14 k-points) on 16 vCPUs, summing to 7.5 min.", "Together these used 9.0 vCPU-hours and 23 s of an H100.", "These runs were for 5 cuts of its faces together."]}}